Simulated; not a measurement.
{"formula": "RbK5Bi2", "space_group": "P3m1", "property": "relaxed structure and formation energy", "method": {"name": "r²SCAN+rVV10", "program": "dft"}, "notes": ["A learned potential took the relaxation's first steps, and DFT finished it. No distortion of lower symmetry was looked for, except any that an order of spins or orbitals brings, so the crystal may be unstable against one.", "The hull is built from a list of measured and predicted phases of these elements, in the same method. Most of those were relaxed by a learned potential and then loosely by DFT, which in a few left the potential's cell as it was.", "Without spin–orbit coupling, which lowers free atoms of Tl, Pb, Bi and Po, the cohesive energy is too high.", "A label such as K1 counts that element's sites, in the structure's order.", "The formation energy is relative to bcc Rb, bcc K and rhombohedral Bi.", "Our list of phases has no other structure of this formula, so none was compared.", "Without spin–orbit coupling, the gap in r²SCAN+rVV10 of a compound of Pb, Bi or Po can be far wider than the real one, as it is in PbTe and Bi₂Te₃.", "With spin–orbit coupling a gap in r²SCAN+rVV10 is usually too narrow, so it needn't be nearer the real one than the gap without."], "caution": "Some of these results are doubtful; see the notes after them.", "values": {"formation_energy_eV_per_atom": -0.503, "energy_above_hull_meV_per_atom": 11, "cohesive_energy_eV_per_atom": 1.82, "band_gap_eV": 0.37, "gap_is_direct": false, "least_direct_gap_eV": 0.42, "density_g_per_cm3": 3.22, "volume_Å3_per_atom": 45.08, "magnetic_order": "none", "formation_energy_with_spin_orbit_eV_per_atom": -0.496, "band_gap_with_spin_orbit_eV": 0.0, "states_at_fermi_level_with_spin_orbit_per_eV_per_atom": null, "dimensions_of_bonding": 3, "is_polar": true, "nearest_neighbours_Å": {"K–Bi": 3.55, "Rb–K": 3.67, "K–K": 3.68}, "neighbours": {"Rb": "7 K (1 at 3.67, 3 at 4.01 and 3 at 4.03 Å) and 4 Bi (1 at 3.73 and 3 at 4.01 Å)", "K1": "4 Bi (1 at 3.60 and 3 at 3.99 Å), 1 Rb at 3.67 Å and 6 K (3 at 3.96 and 3 at 3.98 Å)", "K2": "4 Bi (1 at 3.61 and 3 at 3.98 Å) and 7 K (1 at 3.68, 3 at 3.97 and 3 at 3.98 Å)", "K3": "4 K (1 at 3.68 and 3 at 4.03 Å), 4 Bi (1 at 3.71 and 3 at 4.02 Å) and 3 Rb at 4.01 Å", "K4": "3 Bi at 3.55 Å, 3 K at 3.96 Å and 3 Rb at 4.03 Å", "K5": "3 Bi at 3.55 Å and 6 K (3 at 3.97 and 3 at 4.03 Å)", "Bi1": "10 K at 3.55 to 4.02 Å and 1 Rb at 3.73 Å", "Bi2": "8 K at 3.55 to 3.99 Å and 3 Rb at 4.01 Å"}, "lowest_mixture_of_other_formulas": [{"formula": "K3Bi", "space_group": "P6_3/mmc", "share_of_atoms": 0.5, "formation_energy_eV_per_atom": -0.507, "structure_is_from": "the Materials Project"}, {"formula": "RbK2Bi", "space_group": "Fm-3m", "share_of_atoms": 0.5, "formation_energy_eV_per_atom": -0.521, "structure_is_from": "the Materials Project"}], "energy_above_that_mixture_meV_per_atom": 11}, "structure": {"cell": {"a": 6.152, "c": 11.002}, "sites": [["Rb", "1a", 0, 0, 0], ["K", "1a", 0, 0, 0.3333], ["K", "1b", "1/3", "2/3", 0.4967], ["K", "1b", "1/3", "2/3", 0.8313], ["K", "1c", "2/3", "1/3", 0.1733], ["K", "1c", "2/3", "1/3", 0.6581], ["Bi", "1a", 0, 0, 0.6608], ["Bi", "1b", "1/3", "2/3", 0.1682]], "relaxed_in": "r²SCAN+rVV10", "before_relaxation": {"source": "a calculated one from the Open Quantum Materials Database", "space_group": "P3m1", "cell": {"a": 6.228, "c": 11.177}, "sites": [["Rb", "1a", 0, 0, 0], ["K", "1a", 0, 0, 0.3377], ["K", "1b", "1/3", "2/3", 0.4978], ["K", "1b", "1/3", "2/3", 0.8331], ["K", "1c", "2/3", "1/3", 0.1753], ["K", "1c", "2/3", "1/3", 0.663], ["Bi", "1a", 0, 0, 0.6633], ["Bi", "1b", "1/3", "2/3", 0.1702]]}}, "notes_on_the_results": {"notes": ["The values with spin–orbit coupling rest on a further run, with no atom moved. All the others leave it out. Its states at the Fermi level have no value with spin–orbit coupling, since the mesh of k-points doesn't resolve so few.", "With a gap as narrow as this crystal's, r²SCAN+rVV10 can put the wrong valley lowest, as it does in Ge.", "The relaxed crystal is itself among the listed phases, one from OQMD.", "No moments survive from a start with parallel spins.", "The band gap is indirect, from H to Γ. The least direct gap lies at Γ.", "With spin–orbit coupling any gap is at most 0.03 eV."], "on_the_method": {"known_error": "On compounds with a large volume per atom in our tests, it missed measured formation enthalpies by 0.06 eV per atom and volumes by 1.7% on average. Its competing phases and elements may have used any of our builds. Put on one zero, their energies agreed within 0.13 meV per atom in nine of ten, but about one magnetic run in fifty ended in another state."}}, "run_times": {"relaxation_and_ground_state": ["The learned potential PET-MAD, first guess at the structure, which DFT may not use (8 atoms): 12 s on 4 vCPUs (AMD EPYC).", "r²SCAN+rVV10 single point, 4 runs (8 atoms): from 7 s (48 k-points, light settings) to 18 s (36 k-points, spin-polarised) on 4 vCPUs (Intel Xeon), summing to 50 s.", "r²SCAN+rVV10 relaxation, 2 runs (8 atoms): 6 s (144 k-points, 2 steps) and 17 s (75 k-points, 5 steps) on 16 vCPUs.", "r²SCAN+rVV10 single point with band energies (8 atoms, 75 k-points, bands at 69 k-points): 7 s on 16 vCPUs (AMD EPYC).", "r²SCAN+rVV10 single point with band energies (8 atoms, 75 k-points, bands at 35 k-points): 42 s on 4 vCPUs (Intel Xeon).", "r²SCAN+rVV10+SOC single point with band energies (8 atoms, 48 k-points, bands at 9 k-points): 15 s on 16 vCPUs (Intel Xeon).", "r²SCAN+rVV10+SOC single point with density of states (8 atoms, 75 k-points, 600-point k-mesh for the density of states): 48 s on 16 vCPUs (AMD EPYC).", "Together these used 32 vCPU-minutes."]}}